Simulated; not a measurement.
{"formula": "HoNi2B2C", "space_group": "I4/mmm", "property": "electric field gradients and quadrupole couplings", "method": {"name": "r²SCAN", "program": "our DFT code", "known_error": "In our tests on 74 crystals, 83 quadrupole couplings of various elements lay typically 10% from the measured ones, and within 25% four times in five, though small ones can be far off."}, "notes": ["The gradients are for atoms at rest. Vzz is the tensor's principal value of largest size. A coupling is the size of eQVzz/h, for the isotope's tabulated quadrupole moment Q (Stone, IAEA, INDC(NDS)-0833, 2021).", "The gradient at Ni is less sure than the known error says. In our repeats of gradients over 0.3 × 10²¹ V/m² that passed our other checks, our DFT code's and VASP's sizes differed by over a quarter at 17 of 48 sites of Ni and 12 of 44 of Ir, against 4% of all others.", "In our tests on five metals of lanthanides with 4f in the core, each relaxed in both codes, our DFT code's and VASP's gradients at atoms other than the lanthanide and Pt differed by up to a quarter, and small ones and their asymmetries by more.", "Any hyperfine field from the 4f moments of Ho is left out.", "The remaining notes are on the crystal's structure and ground state.", "Ho is calculated as trivalent, with its 4f electrons held in the core, so their moment and levels are left out. Its PAW file is pslibrary's, regenerated with an added f projector that was set by agreement with VASP."], "caution": "Some of these results are doubtful; see the notes after them.", "values": {"sites": {"Ho": {"Vzz_1e21_V_per_m2": null}, "Ni": {"Vzz_1e21_V_per_m2": 2.54, "asymmetry": 0.0, "isotope": "61Ni", "quadrupole_coupling_size_MHz": 9.95, "highest_NQR_line_MHz": 4.97}, "B": {"Vzz_1e21_V_per_m2": -1.27, "asymmetry": 0.0, "Vzz_axis": "along c (towards a neighbouring C)", "isotope": "11B", "quadrupole_coupling_size_MHz": 1.24, "highest_NQR_line_MHz": 0.622}, "C": {"Vzz_1e21_V_per_m2": -1.71, "asymmetry": 0.0}}}, "structure": {"cell": {"a": 3.5, "c": 10.408}, "sites": [["Ho", "2a", 0, 0, 0], ["Ni", "4d", 0, 0.5, 0.25], ["B", "4e", 0, 0, 0.3568], ["C", "2b", 0, 0, 0.5]], "relaxed_in": "r²SCAN", "starting_structure": "a calculated one from the Materials Project"}, "ground_state": {"method": "r²SCAN", "program": "our DFT code", "energy_above_hull_meV_per_atom": 0, "magnetic_order_without_4f_moments": "none"}, "notes_on_the_results": {"notes": ["In 10²¹ V/m², Vzz comes out as +15.7 (asymmetry 0.00) at Ho. That isn't given as a value, since the 4f electrons are frozen as a round shell, which leaves out their own gradient.", "By Löwdin's projections, B's p orbital along the axis of Vzz holds 0.96 electrons, and the two across it 0.88 each on average. These counts move charge from anions to cations, so they compare only between sites with like neighbours, and to about 0.03 electron. In our tests an imbalance of under 0.2 electron followed the gradient poorly.", "At Ni and C, a coarser mesh of k-points may change the gradient by up to a quarter, or by 0.04 × 10²¹ V/m² where it is small."]}, "run_times": {"this_property": ["Our DFT code, r²SCAN single point with electric field gradients (6 atoms, 6,561 k-points): 11 s on 16 vCPUs (AMD EPYC).", "Our DFT code, r²SCAN single point with electric field gradients (6 atoms, 3,087 k-points): 17 s on 4 vCPUs (AMD EPYC).", "Our DFT code, r²SCAN single point (6 atoms, 1,600 k-points): 14 s on 4 vCPUs (AMD EPYC).", "Together these used 5.0 vCPU-minutes."]}}